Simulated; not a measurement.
{"formula": "Ca2AlSi", "space_group": "Amm2", "property": "Bader charges", "method": {"name": "r²SCAN, with Bader's analysis of the density", "program": "our DFT code", "known_error": "In our tests on over 100 crystals, our DFT code's and VASP's mean charges of an element differed by 0.01 e in the median, and by about 0.3 e at most, in perchlorates, where our DFT code's match a calculation with all the electrons."}, "notes": ["A Bader charge is not an oxidation state: in a salt it's usually smaller, and in an alloy it also counts how the atoms share the space.", "Our own script averages the atoms' charges, and gives any maximum of the density on a bond between two like atoms of a non-metal or metalloid to those atoms.", "Electrons between the atoms, as in an electride, count as an atom's unless the density has a maximum there."], "values": {"mean_charges_e": {"Ca": 1.35, "Al": -0.26, "Si": -2.44}, "mean_basin_volumes_Å3": {"Ca": 15.9, "Al": 30.2, "Si": 42.1}}, "structure": {"cell": {"a": 4.129, "b": 4.505, "c": 11.193}, "sites": [["Ca", "2a", 0, 0, 0], ["Ca", "2b", 0.5, 0, 0.2833], ["Al", "2a", 0, 0, 0.702], ["Si", "2b", 0.5, 0, 0.5705]], "relaxed_in": "r²SCAN", "starting_structure": "a calculated one from the Open Quantum Materials Database"}, "ground_state": {"method": "r²SCAN", "program": "our DFT code", "energy_above_hull_meV_per_atom": 21, "magnetic_order": "none"}, "run_times": {"this_property": ["Our DFT code, r²SCAN single point with Bader charges (4 atoms, 2,048 k-points): 27 s on 4 vCPUs (AMD EPYC)."]}}